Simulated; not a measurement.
{"formula": "MgCrO4·5H2O", "space_group": "P-1", "property": "Bader charges", "method": {"name": "r²SCAN+rVV10, with Bader's analysis of the density", "program": "our DFT code", "known_error": "In our tests on over 100 crystals, our DFT code's and VASP's mean charges of an element differed by 0.01 e in the median, and by about 0.3 e at most, in perchlorates, where our DFT code's match a calculation with all the electrons."}, "notes": ["Sites are numbered by element in the order of the structure's list, and are given only where an element's atoms differ by 0.05 e or more.", "A Bader charge is not an oxidation state: in a salt it's usually smaller, and in an alloy it also counts how the atoms share the space.", "Our own script averages the atoms' charges, and gives any maximum of the density on a bond between two like atoms of a non-metal or metalloid to those atoms.", "The remaining notes are on the crystal's structure and ground state.", "In a chromate or an alkali metal's vanadate, the gap in r²SCAN+rVV10 can be too wide, as four were by 15 to 23% in our tests."], "structure": {"cell": {"a": 6.11, "b": 6.273, "c": 10.49, "alpha": 76.34, "beta": 82.02, "gamma": 71}, "sites": [["Mg", "1a", 0, 0, 0], ["Mg", "1g", 0, 0.5, 0.5], ["Cr", "2i", 0.3567, 0.0278, 0.7102], ["O", "2i", 0.0316, 0.2309, 0.4176], ["O", "2i", 0.1507, 0.1919, 0.0713], ["O", "2i", 0.1753, 0.7021, 0.1235], ["O", "2i", 0.1756, 0.2865, 0.6643], ["O", "2i", 0.2775, 0.9189, 0.8611], ["O", "2i", 0.3034, 0.5393, 0.4042], ["O", "2i", 0.3461, 0.4524, 0.8669], ["O", "2i", 0.3572, 0.8589, 0.614], ["O", "2i", 0.3804, 0.9514, 0.2934], ["H", "2i", 0.1038, 0.8147, 0.5907], ["H", "2i", 0.1072, 0.6607, 0.2113], ["H", "2i", 0.1669, 0.1252, 0.3793], ["H", "2i", 0.2251, 0.2948, 0.0091], ["H", "2i", 0.2503, 0.1125, 0.1441], ["H", "2i", 0.2698, 0.4432, 0.7939], ["H", "2i", 0.3434, 0.6552, 0.1312], ["H", "2i", 0.2945, 0.6155, 0.8715], ["H", "2i", 0.3441, 0.682, 0.3698], ["H", "2i", 0.4413, 0.4075, 0.3962]], "relaxed_in": "r²SCAN+rVV10", "starting_structure": "a measured one from the Crystallography Open Database"}, "values": {"mean_charges_e": {"Mg": 1.78, "Cr": 2.2, "O": -1.15, "H": 0.63}, "charges_of_unlike_sites_e": {"O1": -1.31, "O2": -1.3, "O3": -1.29, "O4": -1.01, "O5": -1.0, "O6": -1.31, "O7": -1.22, "O8": -0.91, "O9": -0.97}, "mean_basin_volumes_Å3": {"Mg": 4.6, "Cr": 7.2, "O": 17.2, "H": 1.8}}, "ground_state": {"method": "r²SCAN+rVV10", "program": "our DFT code", "energy_above_hull_meV_per_atom": 0, "magnetic_order": "none"}, "run_times": {"this_property": ["Our DFT code, r²SCAN+rVV10 single point with Bader charges (42 atoms, 108 k-points): 22 s on 16 vCPUs (AMD EPYC)."]}}